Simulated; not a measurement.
{"formula": "Zn2BeCl6", "space_group": "C2/c", "property": "band gap", "method": {"name": "HSE06, without phonons or spin–orbit coupling, but for the values that name the coupling", "program": "dft"}, "notes": ["Coordinates of k are in the reciprocal axes of the conventional cell."], "caution": "The crystal's structure or ground state is in some doubt; see the notes after the results.", "values": {"band_gap_eV": 6.08, "gap_type": "indirect", "valence_top_at": "zone-boundary point k = (0, 1, 0)", "conduction_bottom_at": "Γ", "least_direct_gap_eV": 6.14, "least_direct_gap_at": "Γ", "band_gap_with_spin_orbit_eV": 6.08}, "structure": {"cell": {"a": 12.278, "b": 12.932, "c": 5.98, "beta": 115.28}, "sites": [["Zn", "8f", 0.2112, 0.0858, 0.3943], ["Be", "4e", 0, 0.3029, 0.25], ["Cl", "8f", 0.0957, 0.3925, 0.5509], ["Cl", "8f", 0.1104, 0.2203, 0.1459], ["Cl", "8f", 0.1591, 0.0734, 0.7115]], "relaxed_in": "r²SCAN+rVV10", "starting_structure": "a calculated one from the Alexandria database"}, "ground_state": {"method": "r²SCAN+rVV10", "program": "dft", "energy_above_hull_meV_per_atom": 19, "band_gap_eV": 5.12, "magnetic_order": "none"}, "notes_on_the_results": {"notes": ["Spin–orbit coupling doesn't change the gap in r²SCAN on this structure, and so is taken not to change HSE06's.", "The remaining notes are on the crystal's structure and ground state.", "The crystal's relaxation moved far from the starting structure."], "on_the_method": {"known_error": "In our tests on 19 halides to which it gave over 6 eV, HSE06 was 2 eV narrower than the measured gap on average."}}, "run_times": {"this_property": ["HSE06 single point with band energies (18 atoms, 18 k-points, bands at 4 k-points): 15 s on 16 vCPUs (AMD EPYC).", "r²SCAN single point (18 atoms, 24 k-points): 14 s on 4 vCPUs (Intel Xeon).", "r²SCAN single point (18 atoms, 90 k-points): 8 s on 16 vCPUs (Intel Xeon).", "r²SCAN single point with band energies (18 atoms, 24 k-points, bands at 65 k-points): 18 s on 16 vCPUs (Intel Xeon).", "r²SCAN single point with band energies (18 atoms, 24 k-points, bands at 10 k-points): 8 s on 4 vCPUs (AMD EPYC).", "r²SCAN+SOC single point with band energies (18 atoms, 24 k-points, with a search for the band edges over many further k-points): 43 s on 16 vCPUs (Intel Xeon).", "Together these used 24 vCPU-minutes.", "Of these, the runs added for a study of the band edges with spin–orbit coupling (methods run: r²SCAN, r²SCAN+SOC) used 20 vCPU-minutes.", "A calculation may also rest on runs that weren't added for it."]}}